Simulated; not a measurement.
{"fragment": "SiHCl3", "formula": "SiHCl3", "covered_by": "Ta*, 27 in the cell, or 17.7 a nm²", "face": "TaSi₂(10-12)", "about": "Part of a network of reactions for the thermal atomic layer deposition of TaSi2 on itself. The slab was cut from the crystal at rev-vdW-DF2's lattice (a = 4.800, c = 6.586 Å), and is 7.6 Å thick, with its lowest 52% of atoms held and Si outermost. In rev-vdW-DF2 it had the lowest surface energy of 24 endings of 6 low-index faces that aren't polar, each in its smallest cell, at chemical potentials midway between those of the film's equilibria with its two neighbouring solids. In rev-vdW-DF2's tests of this slab with Cl, CO and an adatom, a finer k-mesh than the energies' moved an energy of adsorption by up to 0.009 eV (0.6%), a wider cell (where the site was the same) by 0.01 eV (0.7%), and more held layers by 0.06 eV (3.8%), where the percentages are of those energies' mean size.", "method": "Plane-wave PAW DFT in our DFT code. rev-vdW-DF2 made the structures and vibrations, from starts that learned potentials proposed, and r²SCAN+rVV10, optB88-vdW and RPBE are single points on those structures. optB88-vdW is close kin to rev-vdW-DF2, so their agreement shows little. RPBE has no dispersion, so it binds large fragments too weakly, to the slab and to each other. A star marks what is adsorbed. Energies are electronic, with no zero-point energy unless they say so. PET-MAD ran with D3 dispersion. The slab is Ta27Si60, with its lowest 45 atoms held, in a cell of 1.53 nm² by 27.5 Å, with a dipole correction. Its k-mesh is 2×2 shifted for structures and 3×3 shifted for energies, which are extrapolated from a Gaussian smearing of 0.2 eV. Each energy had a search for lower electronic states. rev-vdW-DF2's also tested for a magnet, and the other methods have spin only where it found one. In a bond or a structure the slab's atoms are marked (s) and the layer's (l), and z is from the slab's highest atom under the layer alone. Atoms count as bonded within 1.22 times the sum of their covalent radii plus 0.1 Å, and hollows of different stacking aren't told apart. Wavenumbers are with the slab held still, so by the reduced mass the stretch of a bond to one of its atoms is too low, by up to about half where that atom is much the lighter. The layer is held still too, so the stretch of a heavy atom's bond to one of its light atoms can be several times too low. The layer serves as the surface. Its atoms stay near their places in the lowest arrangement found in which all touch the slab, and none of the slab's moves by over about 1.8 Å. Each energy is taken against that layer alone. Whatever the equation names is added to the whole layer. Whether such a layer would form, or last at a process's temperature, isn't tested here.", "the_layer_alone_in_rev-vdW-DF2": {"copies_by_their_bonds": {"Ta to 1 Si": 9, "Ta to 3 Si and 1 Ta": 4, "Ta to 3 Si and 2 Ta": 3, "Ta to 2 Si and 1 Ta": 3, "Ta to 4 Si and 3 Ta": 3, "Ta to 5 Si and 2 Ta": 3, "Ta to 2 Si": 2}, "contacts_of_bonding_length_between_copies": {"Ta–Ta": 88}, "it_rebuilds_the_face": "It moves atoms of the slab by up to about 1.7 Å."}, "known_errors": ["Against 9 binding energies of H, O and small molecules on Ru, Rh and Ir, derived from measurements, the mean absolute error was 0.33 eV (29% of the mean size) in rev-vdW-DF2, 0.49 (43%) in r²SCAN+rVV10, 0.33 (29%) in optB88-vdW and 0.29 (25%) in RPBE. In rev-vdW-DF2, all of them were too strong. RPBE's error is mostly that of NH₃ and two alkanes, which it binds too weakly or not at all. In rev-vdW-DF2, 7 differences between them of over 0.2 eV (0.61 on average) were 25% off, and 100% had the right sign. So rev-vdW-DF2 missed our pass mark (0.2 eV and 25%, with differences under 50% off and 85% right in sign). Trends between faces are barely tested. No measured case had a halogen, a precursor or a large ligand, or was on Mo or a compound.", "That check is of clean faces. Among spectators only two values were checked, water's binding among O on Ru and CO's barrier to burning among O on Rh (with 0.44 of a layer, against the measured 0.5), and the mean absolute error was 0.18 eV (20% of the mean size) in rev-vdW-DF2, 0.33 (37%) in r²SCAN+rVV10, 0.18 (21%) in optB88-vdW and 0.27 (30%) in RPBE. These are too few for a pass.", "A lower arrangement may exist. A fragment that is no step's reactant has seldom had such a start.", "Of 161 random states and tops on covered faces, a search twice as long from another seed found one lower by over 0.1 eV for 29 (18%), by 1.12 eV at most, and only a higher one for 25. It found one for 1 of the 2 that had none.", "In 14 random cases with no spin in the narrower cells, VASP's r²SCAN+rVV10 gave the saddles' heights over their two ends within 0.008 eV of this program's on average (1.0% of their mean size), and 0.04 eV at worst."], "search": "The learned potential PET-MAD relaxed 112 starts, and then 64 changes to the lowest. The starts brought the free molecule down onto the layer, so a lower form may lie behind a barrier. Another learned potential relaxed the lowest again, with more starts. DFT relaxed 5 of the proposed structures.", "reaction": "SiHCl3(g) → SiHCl3*", "its_energy_eV": {"covered": {"r²SCAN+rVV10": -1.08, "optB88-vdW": -1.0, "RPBE": 0.09, "signs": "differ, but only by RPBE's"}}, "in_rev-vdW-DF2": {"bonded": "Cl to 1 Ta (×2)", "bonds_to_the_slab_Å": {"Cl1–Ta(l)": [2.7], "Cl4–Ta(l)": [2.58]}, "own_bonds_Å": {"Cl1–Si2": 2.12, "Si2–H3": 1.48, "Si2–Cl4": 2.12, "Si2–Cl5": 2.02}, "bader_charge_e": -0.23, "bader_charges_e": {"Cl1": -0.79, "Si2": 2.68, "H3": -0.6, "Cl4": -0.77, "Cl5": -0.75}, "work_function_eV": {"the_layer_alone": 4.36, "with_it": 3.81}, "wavenumbers_cm-1": "26 31 50 53 110 143 144 162 211 339 444 561 675 716 2185", "structure_Å": "Cl1 0.00 0.00 4.34; Si2 -1.59 1.28 4.90; H3 -1.84 1.11 6.35; Cl4 -3.34 0.59 3.93; Cl5 -1.22 3.22 4.45; Ta(l) 0.54 -0.22 1.70; Ta(l) -3.15 0.65 1.35"}, "notes": ["So that value says nothing of the layer's effect, and isn't given."], "doubts": ["Some of these results are doubtful; see the notes after them."], "notes_on_the_results": {"doubts": ["In rev-vdW-DF2 4 of 5 starts of SiHCl3* didn't stay as they were. The lowest of those became SiH* + 3 Cl*, 5.59 eV below the given state, which may be short-lived.", "On PET-MAD 79 of 112 starts of SiHCl3* broke up, so it may split as it lands. Its state is only the lowest that stayed whole."]}, "run_times": ["a search for a fragment's layers with the learned potential PET-MAD (117 atoms): 2,686 s on 16 vCPUs (AMD EPYC).", "anneals by molecular dynamics, and relaxations with a learned potential, and not DFT (114 atoms): 105 s on one shared H100.", "relaxations with a learned potential, and not DFT, 2 runs (114 to 119 atoms): 2 to 14 s each on one shared H100.", "rev-vdW-DF2 relaxation of a slab in our DFT code, 9 runs (114 to 119 atoms): 230 to 3,451 s each on 16 vCPUs (AMD EPYC, Intel Xeon).", "rev-vdW-DF2 single point on a slab in our DFT code, with a search for lower electronic states, 2 runs (114 atoms): 65 to 702 s each on 16 vCPUs (AMD EPYC).", "a search for a fragment's poses with the learned potential PET-MAD (119 atoms): 2,184 s on 16 vCPUs (Intel Xeon).", "a run of our DFT code that needed more memory, 2 runs (114 to 119 atoms): 262 to 266 s each on 16 vCPUs (AMD EPYC).", "rev-vdW-DF2 single point on a slab in our DFT code, with a search for lower electronic states, 2 runs (114 to 119 atoms): 350 to 377 s each on 32 vCPUs (AMD EPYC).", "r²SCAN+rVV10 single point on a slab in our DFT code, with a search for lower electronic states, 2 runs (114 to 119 atoms): 424 to 786 s each on 16 vCPUs (AMD EPYC, Intel Xeon).", "optB88-vdW single point on a slab in our DFT code, with a search for lower electronic states, 2 runs (114 to 119 atoms): 161 to 466 s each on 16 vCPUs (AMD EPYC, Intel Xeon).", "RPBE single point on a slab in our DFT code, with a search for lower electronic states, 2 runs (114 to 119 atoms): 189 to 264 s each on 16 vCPUs (AMD EPYC, Intel Xeon).", "rev-vdW-DF2 force constants of an adsorbate by finite differences in our DFT code (119 atoms): 1,347 s on 16 vCPUs (AMD EPYC)."]}